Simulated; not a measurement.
{"formula": "YScS2", "space_group": "R3m", "property": "band gap", "method": {"name": "HSE06, without phonons or spin–orbit coupling", "program": "dft", "known_error": "In our tests HSE06 closed several narrow gaps, of up to 0.3 eV, and an optical one of 0.75 eV. A zero can also be false where the real crystal has a lower symmetry."}, "notes": ["The calculation keeps the crystal's symmetry, so it could miss a gap that needs orbitals or charges to order, or atoms to pair."], "caution": "The crystal's structure or ground state is in some doubt; see the notes after the results.", "values": {"band_gap_eV": 0.0}, "structure": {"cell": {"a": 3.728, "c": 19.581}, "sites": [["Y", "3a", 0, 0, 0], ["Sc", "3a", 0, 0, 0.178], ["S", "3a", 0, 0, 0.5808], ["S", "3a", 0, 0, 0.7615]], "relaxed_in": "r²SCAN", "starting_structure": "a calculated one from the Alexandria database"}, "ground_state": {"method": "r²SCAN", "program": "dft", "energy_above_hull_meV_per_atom": 31, "band_gap_eV": 0.0, "magnetic_order": "none"}, "notes_on_the_results": {"notes": ["The valence and conduction bands overlap, by at least 0.50 eV.", "The remaining notes are on the crystal's structure and ground state.", "Another structure of this formula, one from the Materials Project in space group R-3m, lies 9 meV per atom below the crystal."]}, "run_times": {"this_property": ["HSE06 single point with band energies (4 atoms, 196 k-points, bands at 6 k-points): 14 s on 16 vCPUs (AMD EPYC)."]}}